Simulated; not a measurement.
{"material": "amorphous Sb₁₆S₈₄", "nominal_atomic_percent": {"S": 84.0, "Sb": 16.0}, "how_its_cells_were_made": "A learned potential (a NEP) cooled 6 melts of about 100 atoms (starting temperature 1200 K) at 0.7 K/ps, under 0.3 GPa, and another, PET-MAD, annealed them. VASP, in r²SCAN+rVV10 without spin, then relaxed each glass's atoms and volume at 0 K. The melts were cooled under a load, which was chosen to bring six trial glasses near their measured densities. So fast a quench leaves more disorder than a real glass has, and the composition may really crystallise or unmix.", "cell": "Number 6 of 6. One cell's values scatter about the glass's.", "atoms_in_the_cell": {"S": 84, "Sb": 16}, "structure": {"method": "A learned potential's quench, last relaxed in r²SCAN+rVV10 by our DFT code.", "cubic_cell_side_angstrom": 13.943, "positions_angstrom": {"S": [[2.36, 7.12, 3.86], [6.54, 12.33, 6.56], [9.34, 7.7, 3.94], [1.31, 9.19, 11.03], [8.53, 4.64, 3.94], [7.72, 1.15, 8.24], [6.88, 1.76, 12.76], [11.86, 6.13, 13.91], [0.92, 13.19, 6.84], [5.42, 3.96, 1.64], [0.62, 2.58, 4.88], [2.9, 11.85, 12.36], [12.7, 1.32, 2.47], [4.96, 0.13, 1.1], [13.64, 11.52, 12.66], [11.69, 10.85, 12.64], [3.17, 0.94, 0.59], [10.02, 8.68, 9.53], [6.33, 11.32, 11.42], [11.31, 0.64, 8.8], [13.01, 11.3, 1.89], [7.2, 0.09, 9.93], [6.43, 6.61, 5.46], [6.45, 5.33, 12.19], [5.39, 0.98, 4.29], [10.23, 9.88, 6.15], [13.07, 5.08, 12.63], [13.71, 2.32, 0.95], [4.5, 5.88, 12.11], [9.33, 1.87, 5.47], [3.53, 10.15, 1.46], [13.24, 11.19, 9.07], [12.64, 11.51, 3.87], [9.13, 4.04, 5.75], [1.51, 10.45, 4.64], [4.95, 9.9, 4.43], [8.96, 3.98, 0.63], [2.34, 3.29, 7.78], [8.44, 13.14, 1.12], [13.31, 7.91, 6.09], [9.22, 8.34, 12.78], [11.29, 6.44, 3.98], [0.01, 0.79, 4.0], [2.47, 7.03, 0.39], [5.85, 7.49, 2.3], [6.91, 9.81, 10.22], [10.01, 0.24, 0.31], [1.84, 2.64, 11.52], [13.64, 13.51, 13.18], [10.96, 12.77, 3.9], [8.58, 2.9, 8.85], [3.57, 1.67, 5.01], [10.83, 5.45, 10.34], [6.44, 9.26, 3.12], [11.76, 1.24, 7.01], [9.31, 1.53, 3.51], [3.54, 13.38, 11.14], [3.17, 10.07, 11.3], [3.73, 10.64, 7.63], [5.86, 3.45, 6.54], [12.94, 7.8, 0.63], [10.6, 7.88, 11.51], [8.96, 13.55, 10.87], [2.26, 13.49, 9.56], [5.13, 3.09, 10.0], [10.02, 9.52, 4.08], [12.35, 3.22, 7.25], [10.5, 5.77, 8.47], [7.44, 6.15, 10.64], [13.44, 11.71, 7.12], [8.98, 10.32, 9.89], [0.32, 4.19, 1.66], [6.52, 10.87, 13.44], [12.89, 3.66, 5.32], [4.93, 13.35, 3.06], [7.73, 12.33, 4.87], [8.38, 11.25, 0.28], [4.59, 6.25, 8.34], [12.91, 5.83, 10.72], [0.51, 9.42, 9.18], [12.83, 0.56, 11.57], [2.18, 3.93, 2.47], [12.77, 7.74, 4.07], [7.74, 6.46, 7.05]], "Sb": [[3.06, 4.41, 10.09], [2.97, 12.08, 5.77], [1.65, 8.69, 2.04], [3.4, 3.49, 0.38], [7.12, 2.25, 1.2], [9.85, 12.3, 6.09], [4.22, 1.78, 7.53], [6.67, 4.72, 8.7], [11.3, 9.7, 0.87], [10.39, 3.71, 2.54], [1.81, 8.35, 5.87], [5.91, 9.91, 6.71], [4.34, 5.39, 6.09], [4.56, 8.29, 0.2], [0.57, 1.42, 9.89], [9.27, 1.66, 12.28]]}}, "density": {"method": "The volume that VASP's r²SCAN+rVV10 gave after the learned potential's quench.", "known_error": "It was about 4% under the measured density in 32 chalcogenide glasses and films.", "g_per_cm3": 2.84}, "thermal_conductivity": {"method": "Calculated by the harmonic theory of Allen and Feldman, in r²SCAN+rVV10 without spin, by our plane-wave PAW DFT code. That relaxed the cell's atoms again at its volume, to 0.003 eV/Å, and found its force constants by perturbation theory, at 300 eV and Γ. They were interpolated to 4×4×4 wavevectors. The long-ranged forces of the Born charges are left out in this cell, where the filled and empty levels at that k-point, which may be a defect's, lie within 0.5 eV, and the levels there are smeared by 0.05 eV. A mode's diffusivity sums its couplings to the others by the heat flux, and we gave that sum's delta function a Gaussian's standard deviation of 0.54 meV, which is four spacings of the lower half of the modes. The modes have Bose–Einstein statistics, and the structure is frozen at every temperature. Anharmonicity, the long free paths of sound waves, any electrons' heat and a film's interfaces are left out.", "known_error": "It usually reads low, and it failed its check on changes. For about 35 chalcogenide glasses and films at room temperature, it gave a median of about 0.75 of the measured value, and 0.6 to 1.15 for eight in ten. Most bulk selenides read about 0.7, as did Ge₂Sb₂Te₅, the best-measured film, while one laboratory's films and two Te-rich glasses mostly read high. It followed the changes among bulk Ge–Ga–Se glasses, but among like tellurides it did worse than assuming none. Other temperatures are unchecked, and many such glasses soften or crystallise below 600 K.", "cautions": ["Some of these results are doubtful; see the notes after them."], "at_300_k_w_per_m_k": 0.134, "along_x_y_and_z_at_300_k_w_per_m_k": [0.144, 0.125, 0.135], "by_temperature_w_per_m_k": {"100 K": 0.121, "150 K": 0.128, "200 K": 0.132, "250 K": 0.133, "300 K": 0.134, "400 K": 0.135, "500 K": 0.136, "600 K": 0.136}, "notes_on_the_results": {"cautions": ["In this cell, some interpolated modes away from Γ are imaginary, and are left out."]}}, "run_times": ["r²SCAN+rVV10 relaxation, perturbation theory and Allen–Feldman sums in our DFT code (100 atoms): 502 s on 16 vCPUs (AMD EPYC)."]}